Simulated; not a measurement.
{"formula": "Cs2PtBr2Cl2", "space_group": "Pmm2", "property": "effective masses", "method": {"name": "r²SCAN+rVV10 without spin–orbit coupling or phonons, as the bare bands' conductivity masses, averaged over each edge's carriers at 300 K", "program": "The DFT code and BoltzTraP2 26.3.1"}, "notes": ["A carrier's mass is the harmonic mean over directions.", "The distance to the next band is the least at one k-point, among the states within 0.1 eV of the edge.", "Spin–orbit coupling on its heavy atoms can change the masses markedly.", "Coordinates of k are in the reciprocal axes of the conventional cell.", "The remaining notes are on the crystal's structure and ground state.", "In our tests on compounds of Rh, Ir, Pd, Pt or Au with oxygen or a halogen, the gap in r²SCAN+rVV10 was typically 30 to 50% narrower than HSE06's, which may itself be too wide.", "With spin–orbit coupling a gap in r²SCAN+rVV10 is usually too narrow, so it needn't be nearer the real one than the gap without."], "caution": "Some of these results are doubtful; see the notes after them.", "values": {"electron_mass_mₑ": 0.99, "electron_masses_by_direction_mₑ": {"along b": 0.66, "along c": 0.69, "along a": 15}, "electron_density_of_states_mass_mₑ": 1.7, "effective_density_of_conduction_states_at_300_K_per_cm3": 5.4e+19, "conduction_bottom_at": "zone-boundary point k = (0, 0.5, 0.5)", "distance_to_the_next_conduction_band_eV": 2.82, "hole_mass_mₑ": 13, "hole_masses_by_direction_mₑ": {"along a": 6.8, "along c": 20, "along b": 23}, "hole_density_of_states_mass_mₑ": 13, "effective_density_of_valence_states_at_300_K_per_cm3": 1.1e+21, "valence_top_at": "zone-boundary point k = (0, 0.5, 0.5)", "distance_to_the_next_valence_band_eV": 0.0}, "structure": {"cell": {"a": 4.785, "b": 7.449, "c": 7.434}, "sites": [["Cs", "1a", 0, 0, 0], ["Cs", "1b", 0, 0.5, 0.4603], ["Pt", "1c", 0.5, 0, 0.4826], ["Br", "2h", 0.5, 0.2328, 0.7139], ["Cl", "2h", 0.5, 0.2204, 0.2606]], "relaxed_in": "r²SCAN+rVV10", "starting_structure": "a calculated one from the Open Quantum Materials Database"}, "ground_state": {"method": "r²SCAN+rVV10", "program": "dft", "energy_above_hull_meV_per_atom": 60, "magnetic_order": "none"}, "notes_on_the_results": {"on_the_method": {"known_error": "We have no test on bands as narrow as its holes', whose masses depend strongly on the functional, and whose real carriers often hop as small polarons."}}, "run_times": {"this_property": ["r²SCAN+rVV10 single point with band energies, 2 runs (7 atoms, 45 k-points): 19 s (bands at 48 k-points) and 23 s (bands at 1 k-point) on 4 vCPUs (Intel Xeon).", "r²SCAN+rVV10 single point with band energies, 4 runs (7 atoms, 45 k-points): from 7 s (bands at 197 k-points) to 23 s (bands at 255 k-points) on 16 vCPUs, summing to 52 s.", "BoltzTraP2, band interpolation and Boltzmann transport (7 atoms, 5 bands, 468 irreducible k-points): 4 s on 4 vCPUs (AMD EPYC).", "Together these used 17 vCPU-minutes."]}}